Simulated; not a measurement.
{"formula": "SnCl2·2H2O", "space_group": "P2_1/c", "property": "Mössbauer parameters", "of": {"nucleus": "119Sn"}, "method": {"name": "r²SCAN+rVV10", "program": "dft", "known_error": "In our tests its isomer shifts missed 27 measured ones by 0.12 mm/s on average, and its splittings were typically a quarter off, and too large for tin(II)."}, "notes": ["The parameters are for atoms at rest. Velocities are for the γ ray of 23.87 keV. The splitting has the sign of eQVzz, for the excited level's tabulated quadrupole moment Q of −132 mb (Stone, IAEA, INDC(NDS)-0833, 2021).", "The isomer shift is against CaSnO₃ or SnO₂, from the density at the nucleus by a straight line that is fitted to the measured shifts of 27 sites. How well it ranks similar crystals hasn't been tested.", "Spin–orbit coupling is left out, which can move the gradients at and beside Sn. In our tests it moved some heavy elements' by next to nothing, and Bi's in Bi₂Se₃ by over half.", "The remaining notes are on the crystal's structure and ground state.", "In a crystal of molecules, the gap in r²SCAN+rVV10 was typically 35 to 45% narrower than by G₀W₀ in our tests."], "structure": {"cell": {"a": 8.937, "b": 7.109, "c": 8.811, "beta": 113.43}, "sites": [["Sn", "4e", 0.1231, 0.2481, 0.473], ["O", "4e", 0.395, 0.1678, 0.0891], ["O", "4e", 0.4326, 0.7025, 0.5944], ["H", "4e", 0.3432, 0.7111, 0.038], ["H", "4e", 0.4013, 0.0279, 0.0983], ["H", "4e", 0.4528, 0.1984, 0.0157], ["H", "4e", 0.4905, 0.7476, 0.2067], ["Cl", "4e", 0.1962, 0.5007, 0.2061], ["Cl", "4e", 0.2244, 0.008, 0.324]], "relaxed_in": "r²SCAN+rVV10", "starting_structure": "a calculated one from the Materials Project"}, "values": {"sites": {"Sn": {"isomer_shift_mm_per_s": 3.71, "quadrupole_splitting_mm_per_s": 1.48, "Vzz_1e21_V_per_m2": -17.5, "asymmetry": 0.36, "Vzz_axis": "at 63° to its shortest bond (to O)"}}}, "ground_state": {"method": "r²SCAN+rVV10", "program": "dft", "energy_above_hull_meV_per_atom": 0, "magnetic_order": "none"}, "notes_on_the_results": {"notes": ["By Löwdin's projections, Sn's valence shell holds 1.86 s and 1.39 p electrons, of which the p orbital along the axis of Vzz holds 0.59 electrons, and the two across it 0.40 each on average. These counts move charge from anions to cations, so they compare only between sites with like neighbours, and to about 0.03 electron. In our tests an imbalance of under 0.2 electron followed the gradient poorly. In a few test crystals an s electron was worth about +3.6 mm/s of shift, and a p electron −0.4."]}, "run_times": {"this_property": ["r²SCAN+rVV10 single point with electric field gradients (36 atoms, 72 k-points): 8 s on 16 vCPUs (AMD EPYC).", "r²SCAN+rVV10 single point (36 atoms, 72 k-points): 20 s on 16 vCPUs (AMD EPYC).", "Together these used 7.5 vCPU-minutes."]}}